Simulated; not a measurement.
{"formula": "La2Ag3Au4", "space_group": "Fmmm", "property": "electric field gradients and quadrupole couplings", "method": {"name": "r²SCAN", "program": "dft", "known_error": "These runs use's own PAW data, which differ from the ground state's."}, "notes": ["The gradients are for atoms at rest. Vzz is the tensor's principal value of largest size. A coupling is the size of eQVzz/h, for the isotope's tabulated quadrupole moment Q (Stone, IAEA, INDC(NDS)-0833, 2021). A site's number counts its element's sites in the structure's order.", "Spin–orbit coupling is left out, which can move the gradients at and beside Au. In our tests it moved some heavy elements' by next to nothing, and Bi's in Bi₂Se₃ by over half."], "caution": "Some of these results are doubtful; see the notes after them.", "values": {"sites": {"La": {"Vzz_1e21_V_per_m2": 5.32, "asymmetry": 0.04, "isotope": "139La", "quadrupole_coupling_size_MHz": 26.5, "highest_NQR_line_MHz": 5.68}, "Ag1": {"Vzz_1e21_V_per_m2": 9.7, "asymmetry": 0.27}, "Ag2": {"Vzz_1e21_V_per_m2": 7.79, "asymmetry": 0.73}, "Au": {"Vzz_1e21_V_per_m2": -13.7, "asymmetry": 0.81, "Vzz_axis": "along its bonds to Ag and Au", "isotope": "197Au", "quadrupole_coupling_size_MHz": 182, "highest_NQR_line_MHz": 100}}}, "structure": {"cell": {"a": 5.552, "b": 9.489, "c": 14.762}, "sites": [["La", "8i", 0, 0, 0.3543], ["Ag", "4a", 0, 0, 0], ["Ag", "8e", 0.25, 0.25, 0], ["Au", "16m", 0, 0.1633, 0.1694]], "relaxed_in": "r²SCAN", "starting_structure": "a calculated one from the Alexandria database"}, "ground_state": {"method": "r²SCAN", "program": "dft", "energy_above_hull_meV_per_atom": 56, "magnetic_order": "none"}, "notes_on_the_results": {"notes": ["By Löwdin's projections in the DFT code, Au's d orbitals hold 9.66 electrons, and dxy + dx²−y² − (dxz + dyz)/2 − dz² is −0.01, with z along the axis of Vzz. These counts move charge from anions to cations, so they compare only between sites with like neighbours, and to about 0.03 electron. A positive imbalance makes Vzz more positive, but uneven p orbitals, which aren't counted, often outweigh it.", "The gradient at Au is less sure than the known error says. Those of linear gold(I) were 11 to 38% too small, and those of square-planar gold(III) up to 1.9 mm/s off, most of all where the measured one is near zero.", "At La, Ag1 and Ag2, a coarser mesh of k-points may change the gradient by up to a quarter, or by 0.04 × 10²¹ V/m² where it is small.", "Where the asymmetry is near 1, Vzz's sign and axis say little."]}, "run_times": {"this_property": ["r²SCAN single point with electric field gradients (9 atoms, 2,304 k-points): 58 s on 16 vCPUs (Intel Xeon).", "r²SCAN single point with electric field gradients on a coarser k-mesh as a check (9 atoms, 980 k-points): 57 s on 4 vCPUs (Intel Xeon).", "r²SCAN single point (9 atoms, 448 k-points): 50 s on 4 vCPUs (AMD EPYC).", "Together these used 23 vCPU-minutes."]}}